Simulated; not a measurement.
{"formula": "MoBe12", "space_group": "I4/mmm", "property": "surface energy and work function", "of": {"face": "(1 0 1)", "terminations": ["Be, with 4 Be at 0.54 Å beneath it as cut", "Be, with MoBe4 at 1.05 Å beneath it as cut"]}, "method": {"name": "r²SCAN on a slab", "program": "dft", "known_error": "In our r²SCAN tests, work functions were 0.2 eV too low on average and up to 0.7 (37 faces of 16 crystals), and five elements' mean surface energies within 21% of measurement; compounds' are untested."}, "notes": ["The surface stress is rough: in our test on one face of a metal, it went from 0.8 to 1.9 N/m with the mesh and the thickness.", "The cut breaks 66.5 Be–Be (2.10 to 2.59 Å) and 23.3 Mo–Be (2.53 to 2.76 Å) bonds per nm², for the two new faces together.", "The slab's two sides differ, so its energy and stress are their means, and any pair of numbers is in the order of the terminations.", "The slab is bare and stoichiometric. A learned potential (PET-OMat) chose its cut and starting positions, from which r²SCAN relaxed it, with its middle held. A reconstruction may have been missed, and no other thickness was tried."], "values": {"mean_surface_energy_J_per_m2": 2.36, "work_function_eV": [4.78, 4.62], "mean_tensile_surface_stress_averaged_over_directions_N_per_m": 1.7, "outer_atoms_move_out_from_slab_middle_A": [{"Be": -0.22}, {"Be": -0.19}]}, "structure": {"cell": {"a": 7.21, "c": 4.195}, "sites": [["Mo", "2a", 0, 0, 0], ["Be", "8f", 0.25, 0.25, 0.25], ["Be", "8i", 0.3505, 0, 0], ["Be", "8j", 0.2893, 0.5, 0]], "relaxed_in": "r²SCAN", "starting_structure": "a calculated one from the Materials Project", "slab": {"atoms": 39, "thickness_A": 10.9, "surface_cell": {"a": 5.51, "b": 5.51, "gamma": 81.7}}}, "ground_state": {"method": "r²SCAN", "program": "dft", "energy_above_hull_meV_per_atom": 0, "magnetic_order": "none"}, "notes_on_the_results": {"notes": ["Another cut of this face gives 2.48 J/m², as the mean of its two sides."]}, "run_times": {"this_property": ["The learned potential PET-OMat, first guess at the structure, which DFT may not use (13 atoms): 12 s on 4 vCPUs (AMD EPYC).", "The learned potential PET-OMat, screening and relaxations of candidate slabs, 3 runs (at most 112 atoms): from 55 s (1 face) to 3.9 min (12 faces) on 16 vCPUs (Intel Xeon), summing to 5.8 min.", "r²SCAN relaxation in a fixed cell, 5 runs (cell with vacuum): from 18 s (26 atoms, 81 k-points, 5 steps) to 64 s (78 atoms, 28 k-points, 7 steps) on 16 vCPUs (AMD EPYC), summing to 2.6 min.", "r²SCAN single point, 10 runs: from 7 s (13 atoms, 13×13×13 k-mesh) to 78 s (78 atoms, 50 k-points, cell with vacuum) on 16 vCPUs, summing to 4.2 min.", "Together these used 3.4 vCPU-hours.", "These runs were for 5 cuts of its faces together."]}}